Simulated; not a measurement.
{"formula": "Cu3NbSe2S2", "space_group": "Cmm2", "property": "doping limits", "method": {"name": "r²SCAN supercells of the charged native defects, at one k-point, corrected for their size, and set against HSE06's band edges", "program": "VASP 6.6.1, with our DFT code for the band edges and the permittivity, and pydefect 0.10.1 for the correction", "known_error": "Where two crystals' limits differed by 0.75 eV or more, the one with the lower value had reached the higher measured carrier density in 26 of 26 p-type pairs, mostly against three oxides, and 36 of 47 n-type ones, and in wide gaps the limits can be too hopeful by 0.7 eV or more."}, "notes": ["The limits are from vacancies of Cu, Nb, Se and S; interstitial Cu, Nb, Se and S; the antisites S on Cu, S on Nb, Se on Cu, Se on Nb, Cu on S, Cu on Se, Nb on S, Nb on Se, Nb on Cu and Cu on Nb. Net charges are in brackets, with any spin. With its electrons paired, each is taken at its usual charges, or, if it has none, at growing charges of both signs, up to one that is too great for it, and beyond 4 only as far as its ions' full charges lead. Unpaired electrons are tried where one of those states has a level for them. A listed state needn't be the defect's stable one anywhere in the gap, and at a high charge may include carriers that the host traps beside it. The supercell has 48 atoms, and its images lie 9.8 Å apart. There, at one mean-value k-point, away from Γ, VASP relaxed 159 defect structures with PBEsol, and then, with r²SCAN, each defect's best at each charge that it held. A relaxation stops, often at its first step in the second functional, once it is predicted to gain under 4 meV more in the first or 8 meV in the second, and that gain is counted. One that runs out of steps may have up to 50 meV left. The size correction (after Kumagai and Oba) uses a static permittivity of 6.8 to 6.9 by axis.", "A limit is the Fermi level at which the first of these native defects costs nothing, and says nothing of whether a dopant dissolves or is shallow.", "The remaining notes are on the crystal's structure and ground state.", "r²SCAN puts Cu's and Ag's filled d levels too high, so such a compound's gap is typically 0.6 to 1.1 eV too narrow, and can close."], "values": {"host_band_gap_eV": 2.32, "p_type_limit_above_valence_band_eV": -0.35, "n_type_limit_below_conduction_band_eV": 0.48, "growth_for_these_limits": "the best for each doping"}, "structure": {"cell": {"a": 7.763, "b": 8.004, "c": 5.568}, "sites": [["Cu", "2a", 0, 0, 0], ["Cu", "4c", 0.25, 0.25, 0.4815], ["Nb", "2a", 0, 0, 0.4952], ["Se", "4d", 0.2585, 0, 0.7445], ["S", "4e", 0, 0.2344, 0.2519]], "relaxed_in": "r²SCAN", "starting_structure": "a calculated one from the Materials Project"}, "ground_state": {"method": "r²SCAN", "program": "our DFT code", "energy_above_hull_meV_per_atom": 0, "magnetic_order": "none"}, "notes_on_the_results": {"notes": ["Aligned by the mean electrostatic potential, HSE06's valence-band top lies 0.52 eV below r²SCAN's, and its conduction-band bottom 0.17 eV above r²SCAN's, whose gap is 1.63 eV with the supercell's settings. The chemical potentials are bounded by the crystal's competing phases, calculated in our DFT code with r²SCAN at 0 K. Any lower form of its own formula is ignored.", "p-type limit: −0.35 eV, counted from the valence-band top into the gap, and so inside the band. Only with the Fermi level there would interstitial Cu (+) cost nothing. This is in the growth that favours p-type doping most, with chemical potentials, counted from the elements at 0 K, of −0.53 eV for Cu, −3.30 eV for Nb, 0.00 eV for Se and −0.22 eV for S, in equilibrium with elemental Se, solid Nb₂Se₉ from the Materials Project and solid CuNbS₃ (structure by analogy). The limit depends on how stable solid CuNbS₃ really is, for which only a predicted structure was used.", "In that growth, with the Fermi level at the valence-band top, the formation energies, in the order in which the donors would pin it, are 0.35 eV for interstitial Cu (+), 2.42 eV for Nb on Cu (2+), 3.99 eV for interstitial Nb (3+, spin 1), 4.13 eV for S on Nb (3+), 5.59 eV for interstitial Nb (4+, spin 1/2), 1.54 eV for Se on Cu (+, spin 1), 3.12 eV for the Se vacancy (2+), 3.19 eV for the S vacancy (2+), 3.19 eV for S on Nb (2+, spin 1/2), 8.31 eV for interstitial Nb (5+), 8.66 eV for Nb on S (5+), 7.59 eV for Nb on S (4+, spin 1/2), 3.81 eV for interstitial Nb (2+, spin 3/2), 7.76 eV for Nb on Se (4+, spin 1/2), 9.91 eV for Nb on Se (5+), 1.99 eV for S on Cu (+), 2.46 eV for S on Nb (+, spin 1), 7.42 eV for Nb on S (3+, spin 1), 7.52 eV for Nb on Se (3+), 2.64 eV for Nb on Cu (+, spin 1/2), 2.82 eV for the Se vacancy (+, spin 1/2), 2.91 eV for the S vacancy (+, spin 1/2), 3.45 eV for Cu on Se (+), 3.45 eV for Cu on S (+), 7.07 eV for Nb on Se (2+, spin 1/2), 7.17 eV for Nb on S (2+, spin 3/2), 7.63 eV for Nb on Se (+, spin 1) and 7.73 eV for Nb on S (+, spin 1). Where a defect costs more at a greater charge, by these energies it never takes that charge with the Fermi level in the gap. Interstitial Cu (+) has 2 S at 2.39 Å, 1 Se at 2.53 Å and 3 Cu at 2.64 to 2.77 Å.", "n-type limit: 0.48 eV, counted from the conduction-band bottom into the gap. With the Fermi level there, the Cu vacancy (−) costs nothing. This is in the growth that favours n-type doping most, with chemical potentials, counted from the elements at 0 K, of 0.00 eV for Cu, −2.28 eV for Nb, −0.65 eV for Se and −0.87 eV for S, in equilibrium with elemental Cu, solid Cu₃NbSe₃S from OQMD and solid Cu₂Nb₃S₆ from our own calculations.", "In that growth, with the Fermi level at the conduction-band bottom, the formation energies, in the order in which the acceptors would pin it, are −0.48 eV for the Cu vacancy (−), 0.93 eV for Cu on Nb (3−, spin 1/2), 1.78 eV for Cu on Nb (4−), 2.52 eV for the Nb vacancy (4−, spin 1/2), 3.50 eV for the Nb vacancy (5−), 3.71 eV for Se on Nb (4−, spin 1/2), 3.83 eV for S on Nb (4−, spin 1/2), 4.83 eV for Se on Nb (5−), 4.83 eV for S on Nb (5−), 3.54 eV for S on Nb (3−), 3.57 eV for Se on Nb (3−), 2.40 eV for interstitial S (2−), 2.45 eV for interstitial Se (2−), 4.28 eV for Cu on Se (3−), 2.99 eV for Se on Nb (2−, spin 1/2), 4.53 eV for Cu on S (3−), 3.22 eV for S on Nb (2−, spin 1/2), 3.33 eV for the S vacancy (2−), 3.43 eV for Cu on S (2−, spin 1/2), 3.47 eV for Cu on Se (2−, spin 1/2), 3.65 eV for the Se vacancy (2−), 2.52 eV for interstitial S (−, spin 1/2), 2.54 eV for interstitial Se (−, spin 1/2), 7.85 eV for Nb on S (3−, spin 1), 8.06 eV for Nb on Se (3−), 2.98 eV for the S vacancy (−, spin 1/2), 3.15 eV for Cu on S (−, spin 1), 3.16 eV for Cu on Se (−, spin 1), 3.16 eV for the Se vacancy (−, spin 1/2), 3.21 eV for Se on Nb (−), 6.84 eV for Nb on Se (2−, spin 3/2), 6.90 eV for Nb on S (2−, spin 3/2), 3.74 eV for S on Nb (−), 6.60 eV for Nb on S (−, spin 1) and 6.71 eV for Nb on Se (−, spin 1). Where a defect costs more at a greater charge, by these energies it never takes that charge with the Fermi level in the gap. For Se on Nb (7−) there is only a rough estimate from PBEsol, by which it would pin the Fermi level later. Around the Cu vacancy (−), its 2 nearest S (at first 2.34 Å away) move about 0.05 Å outwards, its 2 nearest Se (at first 2.46 Å away) move about 0.05 Å outwards, and its 2 nearest Nb (at first 2.76 to 2.81 Å away) move about 0.05 Å inwards.", "S on Cu (3+), S on Cu (2+), Se on Cu (3+), Se on Cu (2+), Se on Nb (+), Cu on S (3+), Cu on S (2+), Cu on Se (3+), Cu on Se (2+), Nb on S (7+), Nb on S (6+), Nb on Se (7+), Nb on Se (6+), Nb on Cu (4+) and Nb on Cu (3+) are left out, since each doesn't hold that charge here, and takes electrons from the valence band or from distant atoms. S on Nb (7−), S on Nb (6−), Nb on S (4−) and Nb on Se (4−) are left out, since each doesn't hold that charge here, and gives electrons to the conduction band or to distant atoms. Whether a defect holds a charge was tested only in PBEsol or r²SCAN, so a state that is left out might be held with the Fermi level between r²SCAN's band edge and HSE06's. The p-type limit lies beyond r²SCAN's own band edge, so such a state could pin the Fermi level sooner. A hole or an electron in a wide orbital that is made of a band's own states is taken to move with that band's edge from r²SCAN to HSE06. The formation energies above include that change, which is 3.15 eV for interstitial Nb (5+), 1.05 eV for interstitial Nb (4+, spin 1/2), 1.05 eV for S on Cu (+), 1.05 eV for S on Nb (3+), 0.52 eV for S on Nb (2+, spin 1/2), 0.52 eV for Se on Cu (+, spin 1), 1.05 eV for Nb on Se (5+), 0.33 eV for Cu on S (3−), 0.17 eV for Nb on S (3−, spin 1) and 0.33 eV for Nb on Se (3−)."]}, "run_times": {"this_property": ["Our DFT code, r²SCAN single point (8 atoms, 48 k-points): 9 s on 4 vCPUs (AMD EPYC).", "Our DFT code, HSE06 single point with band energies (8 atoms, 54 k-points, bands at 7 k-points): 76 s on 16 vCPUs (AMD EPYC).", "Our DFT code, r²SCAN single point with band energies (8 atoms, 108 k-points, bands at 4 k-points): 10 s on 4 vCPUs (AMD EPYC).", "Our DFT code, r²SCAN DFPT Γ-point phonons, permittivity and Born charges with their ground state (8 atoms, 96 k-points, further k-points of its own for the field's response): 42 s on 16 vCPUs (AMD EPYC).", "pydefect, finite-size charge corrections, 244 runs: 1 to 4 s each on 4 vCPUs, summing to 8.7 min.", "Its runs, timed or not, include those on the perfect crystal, and any on an element, but not those behind its hull of competing phases."]}}